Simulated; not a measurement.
{"formula": "SrLa2Al2O7", "space_group": "I4/mmm", "property": "point defect", "of": {"defect": "N on O's site", "site": ["O", "4e", 0, 0, 0.2992]}, "method": {"name": "r²SCAN supercell at one k-point, searched from several starting structures in PBEsol, relaxed in VASP, given its energies by single points in our DFT code, corrected for its size, and set against HSE06's band edges", "program": "VASP 6.6.1 for the supercells' structures, with our DFT code for their energies, our DFT code for the band edges and the permittivity, and pydefect 0.10.1 for the correction", "known_error": "Twenty-four acceptors' levels were 0.26 eV from measured ones on average, and mostly too deep; formation energies were 0.5 eV off for Schottky and Frenkel pairs, nearly all in halides, and a like calculation of neutral oxygen vacancies was 0.8 eV off. All those tests but the oxygen vacancies' had VASP's energies for the supercells, and not our DFT code's. The cells weren't relaxed again in our DFT code, which would usually change the energies only slightly. A capture's relaxation and emission peak are more sensitive to that."}, "notes": ["No charge more positive than +3 was calculated, though it may reach one, so a level may be missing, and the formation energy too high. Each charge's spin was chosen at a k-point that splits degenerate levels, and in PBEsol unless another came close there, so a higher one may be the true one. Only the nearest neighbours are listed, so longer bonds may be left out. HSE06 often makes so wide a gap too narrow, by a few tenths of an eV or, in the widest, by over 2 eV, so levels may lie further from one edge or both than is given, and one just inside the true gap may be missed. The edges' error also passes into the formation energies of charged states, and of those with a shallow or localised carrier.", "The remaining notes are on the crystal's structure and ground state.", "The gap in r²SCAN is typically 20 to 30% too narrow, by our tests."], "caution": "Some of these results are doubtful; see the notes after them.", "structure": {"cell": {"a": 3.751, "c": 20.582}, "sites": [["Sr", "2a", 0, 0, 0], ["La", "4e", 0, 0, 0.1801], ["Al", "4e", 0, 0, 0.4107], ["O", "2b", 0, 0, 0.5], ["O", "4e", 0, 0, 0.2992], ["O", "8g", 0, 0.5, 0.099]], "relaxed_in": "r²SCAN", "starting_structure": "a calculated one from the Materials Project"}, "values": {"host_band_gap_eV": 4.38, "stable_charges": null, "transition_levels": [{"charges": "+3/0", "above_valence_band_eV": null, "below_conduction_band_eV": null}, {"charges": "0/-1", "above_valence_band_eV": 1.9, "below_conduction_band_eV": 2.48}], "formation_energy_with_fermi_level_at_valence_band_top_eV": {"+3": null, "+2": -0.02, "+1": null, "0": 1.95, "-1": 3.85}, "formation_energy_with_fermi_level_in_mid_gap_eV": 1.66, "growth_for_these_energies": {"favours_the_defect": "most", "chemical_potentials_from_elements_at_0_K_eV": {"N": -1.03, "O": -4.43}, "in_equilibrium_with": ["the phases into which the crystal would decompose, in its place", "N₂ gas at 1000 K and 1 bar", "solid LaAlO₃ from the Materials Project", "solid AlN from the Materials Project", "solid La₂O₃ from the Materials Project"]}, "unpaired_electrons": {"+3": null, "0": 1, "-1": 0}, "capture_of_a_carrier": {"charge_before": 0, "captures": "electron", "zero_phonon_line_eV": 2.48, "relaxation_energy_eV": null, "mean_phonon_energy_meV": null, "huang_rhys_factor": null, "classical_barrier_to_nonradiative_capture_eV": null, "emission_peak_if_radiative_eV": null, "emission_width_at_300_K_eV": null}}, "ground_state": {"method": "r²SCAN", "program": "our DFT code", "energy_above_hull_meV_per_atom": 8, "magnetic_order": "none"}, "notes_on_the_results": {"notes": ["Charges from +3 to −1 were calculated, in a supercell of 108 atoms whose images lie 11.3 Å apart. There, at one mean-value k-point, away from Γ, VASP relaxed 23 defect structures with PBEsol, and then, with r²SCAN, the best at each charge that the defect held. A relaxation stops, often at its first step in the second functional, once it is predicted to gain under 4 meV more in the first or 8 meV in the second, and that gain is counted. One that runs out of steps may have up to 50 meV left. The size correction (after Kumagai and Oba) uses a static permittivity of 20 to 26 by axis. Of three sites it is on the one that is lowest at a charge of −1, by 0.38 and 0.77 eV in PBEsol. Its other charges were started only there, and on another site its levels may differ.", "Aligned by the mean electrostatic potential, HSE06's valence-band top lies 0.78 eV below r²SCAN's, and its conduction-band bottom 0.28 eV above r²SCAN's, whose gap is 3.31 eV with the supercell's settings. Unless it is said below, a deep level stays put while those edges move, so its depth changes by that edge's shift.", "The formation energies and levels are from single points in our DFT code with r²SCAN, at the same k-point, on the structures that VASP relaxed: the perfect cell's and the defect's at charges of +3, +2, +1, 0 and −1. The elements' energies are our DFT code's too, as the chemical potentials are. The structures, the spins, the orbitals that decide which states count and the relaxation that follows a capture are VASP's. So are r²SCAN's own gap and band edges above.", "At a charge of −1, it has 1 Al at 2.19 Å and 5 La at 2.43 to 2.64 Å, where O had 1 Al at 2.29 Å and 5 La at 2.45 to 2.69 Å. At a charge of 0, with one unpaired electron and 66% of the atoms' spin on one N, it has 5 La at 2.34 to 2.71 Å and 1 Al at 2.52 Å, where O had 1 Al at 2.29 Å and 5 La at 2.45 to 2.69 Å. At a charge of +3, with two unpaired electrons and 81% of the atoms' spin on one N and one O, it has 1 O at 1.27 Å and 3 La at 2.59 Å, where O had 1 Al at 2.29 Å and 5 La at 2.45 to 2.69 Å (of which 2 La are now 3.22 Å away and 1 Al is now 2.55 Å away), and lies 0.4 Å off the site, and one O atom has moved 2.6 Å towards the defect's site.", "These energies put the crystal 8 meV per atom above its competing phases of other formulas, which is within the functional's error, so it is taken as level with them, which narrows the chemical potentials' range or fixes them.", "At a charge of 0 the defect can capture an electron from the conduction-band bottom, which frees 2.48 eV. The energy that the atoms then give to phonons is too sensitive to the small forces that were left on the initial structure, so it isn't given, and nor is what follows from it. Any error in HSE06's gap passes into these energies.", "Much of the conduction-band bottom lies on La, whose 4f levels r²SCAN misplaces, so the defect's levels are less sure than usual.", "N₂ and O₂ are taken as no richer than at 1000 K and 1 bar, and all else is at 0 K. With the Fermi level near enough to the valence-band top, or less than 0.53 eV below the conduction-band bottom, its energy is below zero, so it would form until it had pushed the Fermi level back.", "With two or more holes, this defect may have a lower structure than the search found, since the atoms around it can then bond or move in more ways than were tried. So the values that this is likeliest to change aren't given, and the others are for the structures that were found."]}, "run_times": {"this_property": ["Our DFT code, r²SCAN single point (12 atoms, 72 k-points): 7 s on 4 vCPUs (Intel Xeon Platinum 8488C).", "Our DFT code, HSE06 single point with band energies (12 atoms, 49 k-points, bands at 4 k-points): 49 s on 16 vCPUs (AMD EPYC).", "Our DFT code, r²SCAN single point with band energies (12 atoms, 144 k-points, bands at 4 k-points): 8 s on 4 vCPUs (Intel Xeon).", "Our DFT code, r²SCAN DFPT Γ-point phonons, permittivity and Born charges with their ground state (12 atoms, 72 k-points, further k-points of its own for the field's response): 82 s on 4 vCPUs (Intel Xeon Platinum 8124M).", "pydefect, finite-size charge corrections, 28 runs: 2 to 4 s each on 4 vCPUs, summing to 68 s.", "Our DFT code, r²SCAN single point, 6 runs (108 atoms, 1 k-point): from 55 s (charged cell) to 3.9 min (spin-polarised, charged cell) on 4 vCPUs (Intel Xeon), summing to 11 min.", "Its runs, timed or not, include those on the perfect crystal, and any on an element, but not those behind its hull of competing phases."]}}